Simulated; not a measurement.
{"formula": "Fr3LaSb2O6", "space_group": "P-3m1", "property": "Mössbauer parameters", "of": {"nucleus": "121Sb"}, "method": {"name": "r²SCAN", "program": "dft", "known_error": "In our tests its isomer shifts missed 16 measured ones by 0.5 mm/s on average, and its quadrupole couplings missed 83 measured ones of various elements, three of them Sb's, by 10% in the median."}, "notes": ["The parameters are for atoms at rest. Velocities are for the γ ray of 37.13 keV. The coupling is eQVzz, for the ground level's tabulated quadrupole moment Q of −543 mb (Stone, IAEA, INDC(NDS)-0833, 2021).", "The isomer shift is against InSb, from the density at the nucleus by a straight line that is fitted to the measured shifts of 16 sites. In our tests that line put InSb itself at +0.47 mm/s, and not at zero. How well it ranks similar crystals hasn't been tested.", "Spin–orbit coupling is left out, which can move the gradients at and beside Sb. In our tests it moved some heavy elements' by next to nothing, and Bi's in Bi₂Se₃ by over half.", "The remaining notes are on the crystal's structure and ground state.", "Nearly all the compounds of Fr from which the hull is built are copies of like elements' compounds, so a missing competing phase is likelier than usual.", "The gap in r²SCAN is typically 20 to 30% too narrow, by our tests."], "structure": {"cell": {"a": 6.466, "c": 8.125}, "sites": [["Fr", "1a", 0, 0, 0], ["Fr", "2d", "1/3", "2/3", 0.3241], ["La", "1b", 0, 0, 0.5], ["Sb", "2d", "1/3", "2/3", 0.7812], ["O", "6i", 0.179, 0.821, 0.6708]], "relaxed_in": "r²SCAN", "starting_structure": "a guess, made by putting other elements into another crystal's structure, with its cell estimated from like compounds, by learned potentials and a fit to DFT's volumes"}, "values": {"sites": {"Sb": {"isomer_shift_mm_per_s": 0.46, "quadrupole_coupling_mm_per_s": 12.53, "Vzz_1e21_V_per_m2": -28.6, "asymmetry": 0, "Vzz_axis": "along c"}}}, "ground_state": {"method": "r²SCAN", "program": "dft", "energy_above_hull_meV_per_atom": 0, "magnetic_order": "none"}, "notes_on_the_results": {"notes": ["By Löwdin's projections, Sb's valence shell holds 1.53 s and 2.24 p electrons, of which the p orbital along the axis of Vzz holds 1.03 electrons, and the two across it 0.61 each on average. These counts move charge from anions to cations, so they compare only between sites with like neighbours, and to about 0.03 electron. In our tests such counts followed large changes of a gradient, but not always those of about 10%. In a few test crystals an s electron was worth about −19 mm/s of shift, and a p electron +1."]}, "run_times": {"this_property": ["r²SCAN single point with electric field gradients (12 atoms, 144 k-points): 29 s on 4 vCPUs (Intel Xeon).", "r²SCAN single point (12 atoms, 144 k-points): 26 s on 4 vCPUs (Intel Xeon).", "Together these used 3.7 vCPU-minutes."]}}